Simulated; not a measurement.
{"formula": "SrCaF4", "space_group": "R-3m", "property": "point defect", "of": {"defect": "interstitial Ca"}, "method": {"name": "r²SCAN supercell at one k-point, searched from several starting structures in PBEsol, relaxed in VASP, given its energies by single points in our DFT code, corrected for its size, and set against HSE06's band edges", "program": "VASP 6.6.1 for the supercells' structures, with our DFT code for their energies, our DFT code for the band edges and the permittivity, and pydefect 0.10.1 for the correction", "known_error": "This sort of defect wasn't checked systematically, but donors' levels deeper than 0.1 eV were 0.4 eV from measured ones on average, and anion vacancies' 0.6 eV; formation energies were 0.5 eV off for Schottky and Frenkel pairs, nearly all in halides, and a like calculation of neutral oxygen vacancies was 0.8 eV off. All those tests but the oxygen vacancies' had VASP's energies for the supercells, and not our DFT code's. The cells weren't relaxed again in our DFT code, which would usually change the energies only slightly. A capture's relaxation and emission peak are more sensitive to that."}, "notes": ["Charges from +2 to 0 were calculated, in a supercell of 66 atoms whose images lie 10.5 Å apart. There, at one mean-value k-point, away from Γ, VASP relaxed five defect structures with PBEsol, and then, with r²SCAN, the best at each charge that the defect held. A relaxation stops, often at its first step in the second functional, once it is predicted to gain under 4 meV more in the first or 8 meV in the second, and that gain is counted. One that runs out of steps may have up to 50 meV left. The size correction (after Kumagai and Oba) uses a static permittivity of 6.8 to 7.6 by axis.", "The remaining notes are on the crystal's structure and ground state.", "The gap of a halide in r²SCAN is typically 25 to 35% too narrow, by our tests."], "caution": "Some of these results are doubtful; see the notes after them.", "structure": {"cell": {"a": 3.979, "c": 19.408}, "sites": [["Sr", "3a", 0, 0, 0], ["Ca", "3b", 0, 0, 0.5], ["F", "6c", 0, 0, 0.1292], ["F", "6c", 0, 0, 0.3794]], "relaxed_in": "r²SCAN", "starting_structure": "a calculated one from the Alexandria database"}, "values": {"host_band_gap_eV": 9.04, "stable_charges": [2, 1, 0], "further_charges_may_be_stable": true, "transition_levels": [{"charges": "+2/+1", "above_valence_band_eV": 8.1, "below_conduction_band_eV": 0.94}, {"charges": "+1/0", "above_valence_band_eV": 8.46, "below_conduction_band_eV": 0.57}], "formation_energy_with_fermi_level_at_valence_band_top_eV": {"+2": -11.55, "+1": -3.45, "0": 5.01}, "formation_energy_with_fermi_level_in_mid_gap_eV": -2.52, "growth_for_these_energies": {"favours_the_defect": "most", "chemical_potentials_from_elements_at_0_K_eV": {"Ca": -0.01}, "in_equilibrium_with": ["the phases into which the crystal would decompose, in its place", "elemental Sr", "solid CaF₂ from the Materials Project", "solid SrF₂ from the Materials Project"]}, "opposite_growth": {"chemical_potentials_from_elements_at_0_K_eV": {"Ca": -10.55}, "in_equilibrium_with": ["the phases into which the crystal would decompose, in its place", "F₂ gas at 1000 K and 1 bar", "solid CaF₂ from the Materials Project"], "adds_to_formation_energy_eV": 10.54}, "unpaired_electrons": {"+2": 0, "+1": 1, "0": 2}, "capture_of_a_carrier": {"charge_before": 1, "captures": "hole", "zero_phonon_line_eV": 8.1, "relaxation_energy_eV": 0.93, "mean_phonon_energy_meV": 48, "huang_rhys_factor": null, "classical_barrier_to_nonradiative_capture_eV": null, "emission_peak_if_radiative_eV": 7.16, "emission_width_at_300_K_eV": 0.58}}, "ground_state": {"method": "r²SCAN", "program": "our DFT code", "energy_above_hull_meV_per_atom": 15, "magnetic_order": "none"}, "notes_on_the_results": {"notes": ["Aligned by the mean electrostatic potential, HSE06's valence-band top lies 1.04 eV below r²SCAN's, and its conduction-band bottom 0.37 eV above r²SCAN's, whose gap is 7.62 eV with the supercell's settings. Unless it is said below, a deep level stays put while those edges move, so its depth changes by that edge's shift.", "The formation energies and levels are from single points in our DFT code with r²SCAN, at the same k-point, on the structures that VASP relaxed: the perfect cell's and the defect's at charges of +2, +1 and 0. The elements' energies are our DFT code's too, as the chemical potentials are. The structures, the spins, the orbitals that decide which states count and the relaxation that follows a capture are VASP's. So are r²SCAN's own gap and band edges above, and the energy by which the perfect crystal traps a carrier, which therefore compares only roughly with the energies here.", "At a charge of +2, it has 8 F at 2.23 to 2.41 Å. At a charge of +1, with one unpaired electron and 51% of the atoms' spin on one Ca, it has 8 F at 2.29 to 2.45 Å. At a charge of 0, with two unpaired electrons and 34% of the atoms' spin on one Ca, it has 8 F at 2.30 to 2.46 Å.", "These energies put the crystal 15 meV per atom above its competing phases of other formulas, which is within the functional's error, so it is taken as level with them, which narrows the chemical potentials' range or fixes them. From its element at 0 K, whatever else that would form, it costs 0.01 eV less.", "At a charge of +1 the defect can capture a hole from the valence-band top, which frees 8.10 eV. The atoms then move, by 1.4 amu^½ Å in mass-weighted distance, and give 0.93 eV to phonons, so the emission peaks at 7.16 eV. Of that relaxation, 0.56 eV is the correction for the cell's size, mostly for the ions' polarisation beyond it. The motion and its forces are only those within the cell. By the forces that set off that motion, the phonons' mean energy is 48 meV. That makes the band 0.50 eV wide at half its height in the cold, and 0.58 eV at 300 K. The classical barrier to capture and the Huang–Rhys factor are too sensitive to the small forces that were left on the initial structure to be given. Any error in HSE06's gap passes into these energies. Stiff modes rule the phonons' mean energy, so a Huang–Rhys factor made from it would be a lower bound. The hole is taken from its band's edge, though by this method it first traps itself in this crystal, by 2.08 eV, which would lower the zero-phonon line by as much. In our tests in GaN, this method's emission peaks were 0.15 to 0.9 eV too low.", "No run was made at a negative charge, since the search stops where PBEsol shows no level of the defect's own for more electrons, so such a state isn't ruled out.", "F₂ is taken as no richer than at 1000 K and 1 bar, and all else is at 0 K. With the Fermi level less than 5.78 eV above the valence-band top its energy is below zero, so it would form until it had pushed the Fermi level back.", "Each charge's spin was chosen at a k-point that splits degenerate levels, and in PBEsol unless another came close there, so a higher one may be the true one. Only its likeliest places were calculated, so a lower one may have been missed. Only the nearest neighbours are listed, so longer bonds may be left out. HSE06 often makes so wide a gap too narrow, by a few tenths of an eV or, in the widest, by over 2 eV, so levels may lie further from one edge or both than is given, and one just inside the true gap may be missed. The edges' error also passes into the formation energies of charged states, and of those with a shallow or localised carrier.", "Another form of this crystal is 1 meV per atom lower, so this one may be unstable to a distortion that this supercell can't hold."]}, "run_times": {"this_property": ["Our DFT code, r²SCAN single point (6 atoms, 108 k-points): 5 s on 4 vCPUs (Intel Xeon).", "Our DFT code, HSE06 single point with band energies (6 atoms, 64 k-points, bands at 1 k-point): 9 s on 16 vCPUs (AMD EPYC).", "Our DFT code, r²SCAN single point with band energies (6 atoms, 256 k-points, bands at 4 k-points): 8 s on 4 vCPUs (Intel Xeon).", "Our DFT code, r²SCAN DFPT Γ-point phonons, permittivity and Born charges with their ground state (6 atoms, 108 k-points, further k-points of its own for the field's response): 30 s on 4 vCPUs (Intel Xeon).", "pydefect, finite-size charge corrections, 7 runs: 1 to 3 s each on 4 vCPUs (AMD EPYC), summing to 18 s.", "Our DFT code, r²SCAN single point, 4 runs (1 k-point): from 10 s (66 atoms) to 69 s (67 atoms, spin-polarised) on 4 vCPUs (Intel Xeon), summing to 2.7 min.", "Its runs, timed or not, include those on the perfect crystal, and any on an element, but not those behind its hull of competing phases."]}}